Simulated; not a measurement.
{"formula": "La3MgIr", "space_group": "P-1", "property": "Mössbauer parameters", "of": {"nucleus": "193Ir"}, "method": {"name": "r²SCAN", "program": "dft", "known_error": "These runs use's own PAW data, which differ from the ground state's."}, "notes": ["Spin–orbit coupling is left out, which can move the gradients at and beside Ir. In our tests it moved some heavy elements' by next to nothing, and Bi's in Bi₂Se₃ by over half.", "Where the asymmetry is near 1, the signs and Vzz's axis say little."], "values": {"sites": {"Ir": {"isomer_shift_mm_per_s": 2.98, "quadrupole_splitting_mm_per_s": 4.67, "Vzz_1e21_V_per_m2": 27.2, "asymmetry": 0.85, "Vzz_axis": "towards a neighbouring La"}}}, "structure": {"cell": {"a": 6.065, "b": 6.963, "c": 8.888, "alpha": 100.79, "beta": 104.04, "gamma": 114.58}, "sites": [["La", "2i", 0.0705, 0.1755, 0.3145], ["La", "2i", 0.2798, 0.8202, 0.0917], ["La", "2i", 0.3564, 0.456, 0.764], ["Mg", "2i", 0.3194, 0.7586, 0.4771], ["Ir", "2i", 0.2403, 0.1729, 0.9792]], "relaxed_in": "r²SCAN", "starting_structure": "a calculated one from the Open Quantum Materials Database"}, "ground_state": {"method": "r²SCAN", "program": "dft", "energy_above_hull_meV_per_atom": 55, "magnetic_order": "none"}, "notes_on_the_results": {"notes": ["The parameters are for atoms at rest. Velocities are for the γ ray of 73 keV. The splitting has the sign of eQVzz, for the ground level's tabulated quadrupole moment Q of +751 mb (Stone, IAEA, INDC(NDS)-0833, 2021).", "By Löwdin's projections in the DFT code, Ir's d orbitals hold 8.03 electrons, and dxy + dx²−y² − (dxz + dyz)/2 − dz² is +0.07, with z along the axis of Vzz. These counts move charge from anions to cations, so they compare only between sites with like neighbours, and to about 0.03 electron. A positive imbalance makes Vzz more positive, but uneven p orbitals, which aren't counted, often outweigh it.", "The isomer shift is against Ir metal, from the density at the nucleus by a straight line that is fitted to the measured shifts of 7 sites. So few sites make the known error itself unsure, and five of them are complex ions, which we calculated in salts of our own choice."]}, "run_times": {"this_property": ["r²SCAN single point with electric field gradients (10 atoms, 1,344 k-points): 3.6 min on 16 vCPUs (Intel Xeon).", "r²SCAN single point with electric field gradients on a coarser k-mesh as a check (10 atoms, 693 k-points): 65 s on 16 vCPUs (Intel Xeon).", "r²SCAN single point (10 atoms, 280 k-points): 27 s on 16 vCPUs (AMD EPYC).", "Together these used 82 vCPU-minutes."]}}